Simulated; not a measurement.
{"formula": "V2CrRh9", "space_group": "P4/mmm", "property": "Bader charges", "method": {"name": "r²SCAN, with Bader's analysis of the density", "program": "our DFT code", "known_error": "In our tests on over 100 crystals, our DFT code's and VASP's mean charges of an element differed by 0.01 e in the median, and by about 0.3 e at most, in perchlorates, where our DFT code's match a calculation with all the electrons."}, "notes": ["A Bader charge is not an oxidation state: in a salt it's usually smaller, and in an alloy it also counts how the atoms share the space.", "Our own script averages the atoms' charges, and gives any maximum of the density on a bond between two like atoms of a non-metal or metalloid to those atoms.", "Electrons between the atoms, as in an electride, count as an atom's unless the density has a maximum there.", "The remaining notes are on the crystal's structure and ground state.", "r²SCAN puts the magnetic metals Cr, Fe and Co too low in energy beside many of their compounds, so one that has been made can seem unstable, most of all where that element is among its competing phases.", "r²SCAN can give a metal moments that are too large, or that the real one lacks, and can choose the wrong order."], "caution": "The crystal's structure or ground state is in some doubt; see the notes after the results.", "values": {"mean_charges_e": {"V": 1.29, "Cr": 1.01, "Rh": -0.4}, "mean_basin_volumes_Å3": {"V": 9.1, "Cr": 9.7, "Rh": 14.9}}, "structure": {"cell": {"a": 3.779, "c": 11.328}, "sites": [["V", "2g", 0, 0, 0.3318], ["Cr", "1a", 0, 0, 0], ["Rh", "1c", 0.5, 0.5, 0], ["Rh", "2e", 0, 0.5, 0.5], ["Rh", "2h", 0.5, 0.5, 0.3344], ["Rh", "4i", 0, 0.5, 0.1692]], "relaxed_in": "r²SCAN", "starting_structure": "a calculated one from the Alexandria database"}, "ground_state": {"method": "r²SCAN", "program": "our DFT code", "energy_above_hull_meV_per_atom": 14, "magnetic_order": "ferromagnetic", "kind_of_order_is_decided_in_this_method": false}, "notes_on_the_results": {"notes": ["The remaining notes are on the crystal's structure and ground state.", "The magnetic order is undecided, since the lowest states are too close to rank with confidence."]}, "run_times": {"this_property": ["Our DFT code, r²SCAN single point with Bader charges (12 atoms, 648 k-points, spin-polarised): 35 s on 16 vCPUs (AMD EPYC)."]}}